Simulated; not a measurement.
{"formula": "HgCdSe2", "space_group": "P3m1", "property": "refractive index and optical absorption", "method": {"name": "r²SCAN+rVV10 by independent particles, moved to HSE06's gap, without excitons, local fields, phonons or spin–orbit coupling", "program": "dft"}, "caution": "Some of these results are doubtful; see the notes after them.", "values": {"refractive_index_at_589_nm": null, "onset_of_direct_absorption_at_1_per_μm_eV": null}, "structure": {"cell": {"a": 4.332, "c": 7.069}, "sites": [["Hg", "1a", 0, 0, 0], ["Cd", "1b", "1/3", "2/3", 0.4972], ["Se", "1a", 0, 0, 0.3769], ["Se", "1b", "1/3", "2/3", 0.8725]], "relaxed_in": "r²SCAN+rVV10", "starting_structure": "a calculated one from the Open Quantum Materials Database"}, "ground_state": {"method": "r²SCAN+rVV10", "program": "dft", "energy_above_hull_meV_per_atom": 18, "magnetic_order": "none"}, "notes_on_the_results": {"notes": ["The unshifted direct gap is under 0.15 eV. The dipoles grow as one over that gap, and a shift doesn't shrink them, so the absorption near the edge can be far too high. So none of the figures in these notes is given as a value.", "Optical spectrum by independent particles, in the DFT code with r²SCAN+rVV10, without excitons, local fields, phonons or spin–orbit coupling. Every transition is moved up by 0.48 eV, which makes the least direct gap 0.58 eV, as in HSE06. That is also its band gap.", "The transition across r²SCAN+rVV10's least direct gap, at Γ, is allowed: its Kane energy 2|p|²/m is 5.52 eV, as a mean over polarisations (8.3 across c and 0.00 along c). That is summed over the 2 transitions within about 0.03 eV of the lowest. Another strong one lies only 0.14 eV higher, and isn't counted.", "Averaged over polarisations, absorption reaches 1 per μm (10⁴ cm⁻¹) at 0.60 eV, which is 0.02 eV above the band gap of 0.58 eV, and 10 per μm at 2.10 eV. At 589 nm (2.10 eV) it is 10 per μm.", "Some polarisation reaches 1 per μm at 0.59 eV, and at 0.73 eV all of them do, a spread of 0.14 eV. By axis, it is first reached at 0.59 eV across c and 0.73 eV along c.", "Up to 8 eV, the mean ε₂ has peaks of 9.2 at 4.1 eV and 9.4 at 7.0 eV.", "With the ions held, the mean permittivity is 8.63 in the static limit, for a long-wave index of 2.94 and a birefringence of 0.116. At 589 nm the mean refractive index is 2.79, with a birefringence of 0.002. That photon's energy lies above the direct gap, so the index there is the real part of a complex one, and can change fast with the wavelength. The mean index doesn't rise from 656 nm to 486, where it is 2.79 and 2.76, so it has no Abbe number.", "Sunlight (AM1.5G) offers 63.2 mA/cm² above the band gap of 0.58 eV, of which a film 500 nm thick on a mirror, with no reflection at its front, absorbs 61.7. With only the radiative loss of a perfect absorber with that gap, the film's efficiency would be 17.8%.", "The shift exceeds the gap that it corrects, so the strength of the absorption near the edge is uncertain. If p, d or f levels of Hg form a band edge, spin–orbit coupling mixes them, which can shrink the spread between polarisations.", "The remaining notes are on the crystal's structure and ground state.", "In r²SCAN+rVV10, a gap as narrow as this crystal's is often half the real one, or less."], "on_the_method": {"known_error": "Our tests don't cover a spectrum that fails its checks."}}, "run_times": {"this_property": ["HSE06 single point (4 atoms, 196 k-points): 8 s on 16 vCPUs (AMD EPYC).", "HSE06 single point with band energies (4 atoms, 196 k-points, bands at 4 k-points): 18 s on 16 vCPUs (AMD EPYC).", "r²SCAN+rVV10 single point with independent-particle optics, 2 runs (4 atoms, 600 k-points): 18 s (1 k-point for the optics, 6 empty bands) and 4.4 min (22 empty bands) on 4 vCPUs (AMD EPYC).", "Together these used 26 vCPU-minutes."]}}